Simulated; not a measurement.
{"formula": "PbTcO4", "space_group": "P2_1/c", "property": "electric field gradients and quadrupole couplings", "method": {"name": "r²SCAN", "program": "dft", "known_error": "In our tests on 74 crystals, none a known magnet or with a U, 83 quadrupole couplings lay typically 10% from the measured ones, but small ones can be far off, and in four salts with nearly degenerate d orbitals Fe's Mössbauer splittings were mostly 1.6 to 3 times too large."}, "notes": ["The gradients are for atoms at rest. Vzz is the tensor's principal value of largest size. A coupling is the size of eQVzz/h, for the isotope's tabulated quadrupole moment Q (Stone, IAEA, INDC(NDS)-0833, 2021). A site's number counts its element's sites in the structure's order.", "Spin–orbit coupling is left out, which can move the gradients at and beside Pb. In our tests it moved some heavy elements' by next to nothing, and Bi's in Bi₂Se₃ by over half.", "We haven't compared a gradient at Pb with measurement, so the known error doesn't cover it.", "The gradients are those of the magnetic state, whose order, uneven filling of the orbitals or slight distortion can give a site a gradient or an asymmetry that the structure's symmetry forbids. Where it makes a site's atoms differ, the largest is given. An NQR line leaves out the hyperfine field of that order, which would split it.", "The remaining notes are on the crystal's structure and ground state.", "Without a U, r²SCAN can turn an insulating oxide or halide with moments into a metal.", "r²SCAN can give a metal moments that are too large, or that the real one lacks, and can choose the wrong order."], "caution": "Some of these results are doubtful; see the notes after them.", "structure": {"cell": {"a": 6.392, "b": 7.661, "c": 9.728, "beta": 130.21}, "sites": [["Pb", "4e", 0.049, 0.0686, 0.3201], ["Tc", "4e", 0.4268, 0.6715, 0.6858], ["O", "4e", 0.2513, 0.5247, 0.5036], ["O", "4e", 0.3007, 0.6121, 0.1145], ["O", "4e", 0.2315, 0.1931, 0.7292], ["O", "4e", 0.331, 0.6395, 0.8202]], "relaxed_in": "r²SCAN", "starting_structure": "a calculated one from the Alexandria database"}, "values": {"sites": {"Pb": {"Vzz_1e21_V_per_m2": -6.02, "asymmetry": 0.95}, "Tc": {"Vzz_1e21_V_per_m2": 5.98, "asymmetry": 0.25, "isotope": "99Tc", "quadrupole_coupling_size_MHz": 18.7, "highest_NQR_line_MHz": 3.09}, "O1": {"Vzz_1e21_V_per_m2": 5.53, "asymmetry": 0.57, "Vzz_axis": "towards a neighbouring Tc", "isotope": "17O", "quadrupole_coupling_size_MHz": 3.42, "highest_NQR_line_MHz": 0.972}, "O2": {"Vzz_1e21_V_per_m2": 5.17, "asymmetry": 0.84, "Vzz_axis": "towards a neighbouring Tc", "isotope": "17O", "quadrupole_coupling_size_MHz": 3.2, "highest_NQR_line_MHz": 0.868}, "O3": {"Vzz_1e21_V_per_m2": 5.19, "asymmetry": 0.92, "Vzz_axis": "at 12° to its shortest bond (to Tc)", "isotope": "17O", "quadrupole_coupling_size_MHz": 3.22, "highest_NQR_line_MHz": 0.861}, "O4": {"Vzz_1e21_V_per_m2": 5.46, "asymmetry": 0.66, "Vzz_axis": "at 16° to its shortest bond (to Tc)", "isotope": "17O", "quadrupole_coupling_size_MHz": 3.38, "highest_NQR_line_MHz": 0.947}}}, "ground_state": {"method": "r²SCAN", "program": "dft", "energy_above_hull_meV_per_atom": 65, "magnetic_order": "ferromagnetic", "kind_of_order_is_decided_in_this_method": false}, "notes_on_the_results": {"notes": ["By Löwdin's projections, O1's p orbital along the axis of Vzz holds 1.46 electrons, and the two across it 1.67 each on average; O3's p orbital along the axis of Vzz holds 1.48 electrons, and the two across it 1.67 each on average; O4's p orbital along the axis of Vzz holds 1.48 electrons, and the two across it 1.68 each on average. These counts move charge from anions to cations, so they compare only between sites with like neighbours, and to about 0.03 electron. In our tests such counts followed large changes of a gradient, but not always those of about 10%.", "At Pb and Tc, a coarser mesh of k-points may change the gradient by up to a quarter, or by 0.04 × 10²¹ V/m² where it is small.", "Where the asymmetry is near 1, Vzz's sign and axis say little.", "The remaining notes are on the crystal's structure and ground state.", "The magnetic order is undecided, since the lowest states are too close to rank with confidence."]}, "run_times": {"this_property": ["r²SCAN single point with electric field gradients, 2 runs (24 atoms, spin-polarised): 88 s (240 k-points) and 2.7 min (504 k-points) on 16 vCPUs (Intel Xeon).", "r²SCAN single point (24 atoms, 240 k-points, spin-polarised): 1.8 min on 16 vCPUs (Intel Xeon).", "Together these used 95 vCPU-minutes."]}}